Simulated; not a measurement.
{"formula": "GaSe", "space_group": "P-6m2", "property": "point defect", "of": {"defect": "Se vacancy", "site": ["Se", "2g", 0, 0, 0.3523]}, "method": {"name": "DD-RSH-CAM supercell at one k-point, with the atoms held where r²SCAN+rVV10 left them after a search in PBEsol, and corrected for its size", "program": "VASP 6.6.1, with our DFT code for the band gap and the permittivities, and pydefect 0.10.1 for the correction", "known_error": "Seven anion vacancies' levels were 0.2 eV from measured ones on average."}, "notes": ["The remaining notes are on the crystal's structure and ground state.", "The gap in r²SCAN+rVV10 is typically 20 to 30% too narrow, by our tests."], "caution": "Some of these results are doubtful; see the notes after them.", "values": {"host_band_gap_eV": 2.21, "stable_charges": [0, -1, -2], "transition_levels": [{"charges": "0/-1", "above_valence_band_eV": 1.44, "below_conduction_band_eV": 0.76}, {"charges": "-1/-2", "above_valence_band_eV": 1.88, "below_conduction_band_eV": 0.32}]}, "structure": {"cell": {"a": 3.755, "c": 16.06}, "sites": [["Ga", "2g", 0, 0, 0.0757], ["Ga", "2h", "1/3", "2/3", 0.4243], ["Se", "2g", 0, 0, 0.3523], ["Se", "2i", "2/3", "1/3", 0.1478]], "relaxed_in": "r²SCAN+rVV10", "starting_structure": "a measured one from the Crystallography Open Database"}, "ground_state": {"method": "r²SCAN+rVV10", "program": "our DFT code", "energy_above_hull_meV_per_atom": 0, "magnetic_order": "none"}, "notes_on_the_results": {"notes": ["Charges from +2 to −2 were calculated, in a supercell of 56 atoms whose images lie 9.9 Å apart. There, at one mean-value k-point, away from Γ, VASP relaxed 17 defect structures with PBEsol, and then, with r²SCAN+rVV10, the best at each charge that the defect held. A relaxation stops, often at its first step in the second functional, once it is predicted to gain under 4 meV more in the first or 8 meV in the second, and that gain is counted. One that runs out of steps may have up to 50 meV left. The size correction (after Kumagai and Oba) uses a static permittivity taken as 6.1 to 10.4 by axis. In our DFT code's perturbation theory with r²SCAN a polar vibration is too near zero in frequency to fix the permittivity, and that vibration is taken as real and very soft. Of two sites it is on the one that is lowest at a charge of 0, by 0.01 eV in PBEsol. Its other charges were started only there, and on another site its levels may differ.", "VASP then ran DD-RSH-CAM on five of the defect's structures and on the perfect cell, with the atoms held. Those are the states that were stable in r²SCAN or might become so, and the hybrid hasn't tested any other charge. The valence-band top is the perfect cell's highest level, moved by r²SCAN's step from its k-point to the true top, and the gap of 2.2 eV is DD-RSH-CAM's by our DFT code. DD-RSH-CAM's share of exact exchange falls from 100% at short range to 15% at long range, which is the inverse of the crystal's electronic permittivity, and is half way between at 0.4 Å.", "As the Fermi level rises through the gap, the defect's charge goes from 0 to −1, then −2. (0/−1) lies 1.44 eV above the valence-band top and 0.76 eV below the conduction-band bottom. (−1/−2) lies 1.88 eV above the valence-band top and 0.32 eV below the conduction-band bottom. No positive state was found to be stable in the gap (though the crossing (+1/0) lies only 0.05 eV inside the valence band).", "Counting from the valence-band top, the study from r²SCAN+rVV10's energies, in HSE06's gap of 1.8 eV, has (0/−1) at 1.06 eV; (−1/−2) at 1.46 eV. That puts (0/−1) 0.78 eV and (−1/−2) 0.38 eV below HSE06's conduction-band bottom.", "At a charge of 0, its 3 nearest Ga (at first 2.46 Å away) move about 0.3 Å inwards. At a charge of −1, with one unpaired electron and 53% of the atoms' spin on three Ga, its 3 nearest Ga (at first 2.46 Å away) move by 0.3 to 0.6 Å inwards. At a charge of −2, its 3 nearest Ga (at first 2.46 Å away) move by 0.3 to 0.9 Å inwards."]}, "run_times": {"this_property": ["Our DFT code, r²SCAN DFPT permittivity and Born charges with their ground state (8 atoms, 128 k-points, 432-point k-mesh for the density and further k-points of its own for the field's response): 27 s on 16 vCPUs (AMD EPYC).", "Our DFT code, RPA@r²SCAN dielectric matrix at one q-point with its ground state (8 atoms, 4 k-points, 818 empty bands, 150 eV screening cutoff): 10 s on 16 vCPUs (AMD EPYC).", "Our DFT code, DD-RSH-CAM single point (8 atoms, 98 k-points): 42 s on 16 vCPUs (AMD EPYC).", "Our DFT code, DD-RSH-CAM's screened stand-in single point with band energies (8 atoms, 98 k-points, bands at 3 k-points): 71 s on 16 vCPUs (AMD EPYC).", "Our DFT code, r²SCAN single point, 2 runs (8 atoms): 8 s (72 k-points) and 13 s (300 k-points) on 4 vCPUs (AMD EPYC).", "Our DFT code, r²SCAN single point with band energies, 3 runs (8 atoms): from 9 s (128 k-points, bands at 4 k-points) to 17 s (72 k-points, bands at 56 k-points) on 4 vCPUs (AMD EPYC), summing to 36 s.", "Our DFT code, HSE06 single point with band energies (8 atoms, 98 k-points, bands at 3 k-points): 63 s on 16 vCPUs (AMD EPYC).", "Our DFT code, r²SCAN DFPT Γ-point phonons, permittivity and Born charges with their ground state (8 atoms, 128 k-points, 432-point k-mesh for the density and further k-points of its own for the field's response): 59 s on 16 vCPUs (AMD EPYC).", "pydefect, finite-size charge corrections, 20 runs: 2 to 3 s each on 4 vCPUs, summing to 43 s.", "Its runs, timed or not, include those on the perfect crystal, and the semilocal search for the defect's structures."]}}